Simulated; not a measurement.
{"property": "segregation of a dopant, solute or vacancy to a planar fault", "host": "Pt", "host_structure": "fcc", "fault": "intrinsic stacking fault on (1 1 1)", "guest": "Ca on a site of Pt", "series": ["Guests on sites of Pt at the intrinsic stacking fault on (1 1 1) in fcc Pt"], "definition": "A segregation energy is that of the cell with the guest at a site, less that with it at the reference, 12.6 Å from the fault's middle. A negative one means that the fault binds the guest.", "method": "r²SCAN, with plane waves and PAW, in a fixed periodic cell of 132 sites, in which the faults lie 25 Å apart and the guest 9.7 Å from its images. The learned potential PET-MAD, which knows no charge, relaxed 15 starts, with the guest or its neighbours pushed off each site. r²SCAN relaxed every atom, from each ideal site, keeping each start's symmetry. The plane waves faded out smoothly about a cutoff of 570 eV, with Gaussian smearing of 0.2 eV, and energies are taken to zero width. It was relaxed on 4×4×1 k-points, and its energy is on 7×7×2. The DFT code's search for lower electronic states ran on each final structure, on the coarser mesh, and included magnetic ones. PBEsol and RPBE repeated the main sites as single points on r²SCAN's structures, at 330 and 330 eV. The structures were scaled by 0.994 for PBEsol and 1.013 for RPBE, which brings the pure host to that functional's own volume. There is no spin–orbit coupling, and no vibration or temperature. Neighbours are listed out to 3.40 Å, or to 1.22 times the nearest one's distance if that is more.", "known_errors": "No segregation energy has been checked directly. The changes that they imply in an intrinsic fault's energy missed their check against four measured alloys of Cu and Ag, with 5 to 10% of solute: all fell, as measured, but the median error was 75% (8 mJ/m²), and the three of Cu fell too far. Wider or longer cells, or denser k-meshes, moved the energies of ten substitutional solutes in nonmagnetic elemental metals by 0.005 eV (5%) on average, and at most by 0.02. Larger cells weren't tried in compounds. A search with three times the starts and no symmetry changed one of 13 cases drawn at random, none of them an interstitial, by over 0.01 eV. That was Ni in TiN, by 0.06, which can leave its site in several directions. A metal's expansion is an estimate, corrected by the finer mesh's stress and a guessed stiffness, and can differ by 0.05 Å from its relaxed structure's.", "segregation_energy_on_the_site_nearest_the_fault's_middle_eV": {"r2SCAN": -0.222, "PBEsol": -0.205, "RPBE": -0.211}, "agreement": "The methods agree on the sign. They span 0.017, or 8% of their mean size.", "sites": [{"height_ang": -1.17, "segregation_energy_eV": {"r2SCAN": -0.222, "PBEsol": -0.205, "RPBE": -0.211}, "r2SCAN": {"without_the_guest": {"stacking": "hexagonal", "neighbours_ang": "6 Pt at 2.787, 3 Pt at 2.806, 3 Pt at 2.832", "bader_charge_e": -0.01}, "neighbours_ang": "6 Pt at 2.824, 3 Pt at 2.841, 3 Pt at 2.868", "move_off_the_site_ang": 0.08, "bader_charge_e": 1.31, "segregation_on_the_coarser_mesh_eV": -0.213}}, {"height_ang": -3.46, "segregation_energy_eV": {"r2SCAN": -0.19, "PBEsol": -0.165, "RPBE": -0.165}, "r2SCAN": {"without_the_guest": {"stacking": "cubic", "neighbours_ang": "3 Pt at 2.781, 6 Pt at 2.787, 3 Pt at 2.806", "bader_charge_e": 0.01}, "neighbours_ang": "6 Pt at 2.810, 3 Pt at 2.819, 3 Pt at 2.855", "move_off_the_site_ang": 0.09, "bader_charge_e": 1.3, "segregation_on_the_coarser_mesh_eV": -0.194}}, {"height_ang": -5.73, "segregation_energy_eV": {"r2SCAN": -0.023}, "r2SCAN": {"without_the_guest": {"stacking": "cubic", "neighbours_ang": "6 Pt at 2.783, 6 Pt at 2.787", "bader_charge_e": 0.0}, "neighbours_ang": "6 Pt at 2.805, 3 Pt at 2.812, 3 Pt at 2.817", "move_off_the_site_ang": 0.0, "bader_charge_e": 1.29, "segregation_on_the_coarser_mesh_eV": -0.039}}, {"height_ang": -10.28, "segregation_energy_eV": {"r2SCAN": 0.003}, "r2SCAN": {"without_the_guest": {"stacking": "cubic", "neighbours_ang": "12 Pt at 2.787", "bader_charge_e": 0.0}, "neighbours_ang": "6 Pt at 2.807, 6 Pt at 2.820", "move_off_the_site_ang": 0.0, "bader_charge_e": 1.29, "segregation_on_the_coarser_mesh_eV": 0.001}}, {"height_ang": -12.56, "role": "the reference", "stands_at_eV": 0.0, "r2SCAN": {"without_the_guest": {"stacking": "cubic", "neighbours_ang": "12 Pt at 2.787", "bader_charge_e": 0.0}, "neighbours_ang": "6 Pt at 2.807, 6 Pt at 2.820", "move_off_the_site_ang": 0.0, "bader_charge_e": 1.29}}], "change_in_the_fault's_energy_for_each_percent_of_those_sites_mJ_per_m2": {"about": "It's an estimate for dilute guests spread at random, with no segregation. One part sums the energies on the 6 atomic planes of Pt nearest the fault, and is uncertain by about 0.7, from the reference alone. The other is from the fault's own stress, as each per cent changes the lattice by +0.114%, taken as alike along all axes.", "r2SCAN": -16.1, "its_parts": {"from_the_sites": -20.7, "from_the_lattice": 4.7}}, "relaxation_volume_at_the_reference_from_the_cell's_pressure_r2SCAN_ang3": 5.3, "clean_fault_r2SCAN": {"energy_mJ_per_m2": 336, "expansion_along_the_normal_ang": 0.08, "volume_for_each_site_ang3": 15.36}, "perfect_crystal_r2SCAN": {"space_group": "Fm-3m (225)", "unstrained_cell_to_which_the_indices_refer": {"a_ang": 3.942, "b_ang": 3.942, "c_ang": 3.942, "alpha": 90.0, "beta": 90.0, "gamma": 90.0}, "bulk_modulus_at_fixed_shape_and_sites_GPa": 271}, "structures_r2SCAN": {"about": "The atoms are those nearest the guest, in Å from it, with z along the fault's normal.", "cell_ang": [[8.361, -4.827, 0.0], [0.0, 9.655, 0.0], [0.0, 0.0, 25.116]], "at_a_height_of_-1.17_ang": ["Ca 0.000 0.000 0.000", "Pt 1.423 2.438 -0.073", "Pt 2.823 0.013 -0.073", "Pt -1.400 -2.452 -0.073", "Pt 1.400 -2.452 -0.073", "Pt -2.823 0.013 -0.073", "Pt -1.423 2.438 -0.073", "Pt 1.449 0.837 2.296", "Pt 0.000 -1.673 2.296", "Pt -1.449 0.837 2.296", "Pt 1.400 0.808 -2.369", "Pt 0.000 -1.616 -2.369", "Pt -1.400 0.808 -2.369", "Pt -2.755 -1.591 2.246", "Pt 2.755 -1.591 2.246", "Pt 0.000 3.181 2.246", "Pt -2.777 -1.603 -2.369", "Pt 2.777 -1.603 -2.369", "Pt 0.000 3.206 -2.369", "Pt 0.000 0.000 4.552", "Pt -4.168 -2.406 -0.086", "Pt 0.000 4.813 -0.086", "Pt 4.168 -2.406 -0.086", "Pt 1.392 -4.051 2.254", "Pt -2.812 3.231 2.254", "Pt 2.788 3.215 -2.390", "Pt 4.178 0.807 -2.390", "Pt -1.391 -4.022 -2.390", "Pt 1.391 -4.022 -2.390", "Pt -4.178 0.807 -2.390"], "at_the_reference": ["Ca 0.000 0.000 0.000", "Pt 1.404 2.431 0.000", "Pt 2.807 0.000 0.000", "Pt -1.404 -2.431 0.000", "Pt 1.404 -2.431 0.000", "Pt -2.807 0.000 0.000", "Pt -1.404 2.431 0.000", "Pt 1.408 0.813 -2.304", "Pt -1.408 -0.813 2.304", "Pt 1.408 -0.813 2.304", "Pt 0.000 -1.626 -2.304", "Pt 0.000 1.626 2.304", "Pt -1.408 0.813 -2.304", "Pt 2.778 1.604 2.273", "Pt -2.778 -1.604 -2.273", "Pt 0.000 -3.208 2.273", "Pt 2.778 -1.604 -2.273", "Pt -2.778 1.604 2.273", "Pt 0.000 3.208 -2.273", "Pt 0.000 -4.827 0.000", "Pt 4.181 -2.414 0.000", "Pt 2.789 -3.218 2.284", "Pt 1.393 -4.025 -2.284", "Pt -1.393 4.025 2.284", "Pt -2.789 3.218 -2.284", "Pt 1.392 0.804 4.562", "Pt -1.392 -0.804 -4.562", "Pt 0.000 -1.608 4.562", "Pt 1.392 -0.804 -4.562", "Pt -1.392 0.804 4.562"]}, "run_times": ["r²SCAN relaxation of the perfect crystal, in the DFT code (1 atoms): 16 s on 8 vCPUs (AMD EPYC).", "r²SCAN relaxation of a fault, with single points of it and of the perfect crystal, in the DFT code (11 atoms): 445 s on 16 vCPUs (AMD EPYC).", "a search of a guest's sites and forms on the learned potential PET-MAD (132 atoms): 53 s on 16 vCPUs (AMD EPYC).", "r²SCAN runs of the wide cell without a guest, in the DFT code, 2 runs (132 atoms): 108 to 540 s each on 16 vCPUs (AMD EPYC, AMD EPYC 9755).", "r²SCAN relaxation and single point of a guest at one site, in the DFT code, 5 runs (132 atoms): 2,630 to 7,459 s each on 16 vCPUs (AMD EPYC, Intel Xeon).", "PBEsol search for the perfect crystal's volume, in the DFT code (1 atoms): 5 s on 8 vCPUs (AMD EPYC).", "PBEsol single points on r²SCAN's structures, in the DFT code, 3 runs (132 atoms): 365 to 1,681 s each on 16 vCPUs (Intel Xeon, Intel Xeon 6975P-C).", "RPBE search for the perfect crystal's volume, in the DFT code (1 atoms): 5 s on 8 vCPUs (AMD EPYC).", "RPBE single points on r²SCAN's structures, in the DFT code, 3 runs (132 atoms): 499 to 1,357 s each on 16 vCPUs (AMD EPYC, AMD EPYC 9755, Intel Xeon)."]}